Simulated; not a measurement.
{"formula": "AgTaO2F2", "space_group": "P2_1/m", "property": "electric field gradients and quadrupole couplings", "method": {"name": "r²SCAN", "program": "dft", "known_error": "In our tests on 74 crystals, 83 quadrupole couplings of various elements lay typically 10% from the measured ones, and within 25% four times in five, though small ones can be far off."}, "notes": ["The gradients are for atoms at rest. Vzz is the tensor's principal value of largest size. A coupling is the size of eQVzz/h, for the isotope's tabulated quadrupole moment Q (Stone, IAEA, INDC(NDS)-0833, 2021). A site's number counts its element's sites in the structure's order.", "Spin–orbit coupling is left out, which can move the gradients at and beside Ta. In our tests it moved some heavy elements' by next to nothing, and Bi's in Bi₂Se₃ by over half.", "The remaining notes are on the crystal's structure and ground state.", "r²SCAN puts Cu's and Ag's filled d levels too high, so such a compound's gap is typically 0.8 to 1.5 eV too narrow, and can close."], "caution": "Some of these results are doubtful; see the notes after them.", "structure": {"cell": {"a": 6.184, "b": 3.795, "c": 7.375, "beta": 86.86}, "sites": [["Ag", "2e", 0.1228, 0.25, 0.3874], ["Ta", "2e", 0.3448, 0.25, 0.8616], ["O", "2e", 0.1549, 0.25, 0.6881], ["O", "2e", 0.5944, 0.25, 0.0902], ["F", "2e", 0.1421, 0.25, 1.0703], ["F", "2e", 0.6052, 0.25, 0.6981]], "relaxed_in": "r²SCAN", "starting_structure": "a calculated one from the Open Quantum Materials Database"}, "values": {"sites": {"Ag": {"Vzz_1e21_V_per_m2": -8.14, "asymmetry": 0.19}, "Ta": {"Vzz_1e21_V_per_m2": -7.35, "asymmetry": 0.96, "isotope": "181Ta", "quadrupole_coupling_size_MHz": 563, "highest_NQR_line_MHz": 109}, "O1": {"Vzz_1e21_V_per_m2": -1.79, "asymmetry": 0.18, "Vzz_axis": "along a", "isotope": "17O", "quadrupole_coupling_size_MHz": 1.11, "highest_NQR_line_MHz": 0.33}, "O2": {"Vzz_1e21_V_per_m2": 3.18, "asymmetry": 0.73, "Vzz_axis": "along b", "isotope": "17O", "quadrupole_coupling_size_MHz": 1.97, "highest_NQR_line_MHz": 0.545}, "F1": {"Vzz_1e21_V_per_m2": 7.04, "asymmetry": 0.12}, "F2": {"Vzz_1e21_V_per_m2": 5.96, "asymmetry": 0.53}}}, "ground_state": {"method": "r²SCAN", "program": "dft", "energy_above_hull_meV_per_atom": 19, "magnetic_order": "none"}, "notes_on_the_results": {"notes": ["By Löwdin's projections, O1's p orbital along the axis of Vzz holds 1.65 electrons, and the two across it 1.63 each on average; O2's p orbital along the axis of Vzz holds 1.60 electrons, and the two across it 1.70 each on average. These counts move charge from anions to cations, so they compare only between sites with like neighbours, and to about 0.03 electron. In our tests an imbalance of under 0.2 electron followed the gradient poorly.", "Where the asymmetry is near 1, Vzz's sign and axis say little.", "The remaining notes are on the crystal's structure and ground state.", "The crystal's relaxation moved far from the starting structure."]}, "run_times": {"this_property": ["r²SCAN single point with electric field gradients (12 atoms, 210 k-points): 13 s on 4 vCPUs (AMD EPYC).", "r²SCAN single point (12 atoms, 210 k-points): 17 s on 4 vCPUs (AMD EPYC).", "Together these used 2.0 vCPU-minutes."]}}